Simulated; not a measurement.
{"formula": "HfCo4Ga", "space_group": "F-43m", "property": "magnetocrystalline anisotropy and orbital moments", "method": {"name": "r²SCAN with spin–orbit coupling, by second variation with a local stand-in for r²SCAN's exchange–correlation kernel in the spins' response", "program": "dft", "known_error": "We haven't tested its orbital moments against measurements."}, "notes": ["Orbital moments are means over a site's atoms, within atomic spheres, in second variation, and positive where parallel to the atom's spin.", "The finest k-mesh has 512 points, with 55 empty bands and a smearing of 0.1 eV.", "The remaining notes are on the crystal's structure and ground state.", "r²SCAN puts the magnetic metals Cr, Fe and Co too low in energy beside many of their compounds, so one that has been made can seem unstable, most of all where that element is among its competing phases.", "r²SCAN can give a metal moments that are too large, or that the real one lacks, and can choose the wrong order."], "values": {"anisotropy_constant_MJ_per_m3": null, "spin_magnetisation_T": 0.92, "orbital_moments_μB": {"spins along a": {"Hf": -0.024, "Co": 0.086}}}, "structure": {"cell": {"a": 6.773}, "sites": [["Hf", "4a", 0, 0, 0], ["Co", "16e", 0.6254, 0.6254, 0.6254], ["Ga", "4c", 0.25, 0.25, 0.25]], "relaxed_in": "r²SCAN", "starting_structure": "a calculated one from the Alexandria database"}, "ground_state": {"method": "r²SCAN", "program": "dft", "energy_above_hull_meV_per_atom": 102, "magnetic_order": "ferromagnetic"}, "notes_on_the_results": {"notes": ["Spin–orbit coupling is added to the collinear state by second variation. In r²SCAN the spin moments within atomic spheres are Hf −0.30, Co 1.75 μB.", "The crystal and its order are cubic, so to second order in the coupling no direction is favoured. The fourth-order constant that is left isn't calculated. In a metal it is usually some hundredths of a MJ/m³, but can be much more where an atom has a large orbital moment."]}, "run_times": {"this_property": ["r²SCAN single point with force-theorem magnetic anisotropy (6 atoms, 8×8×8 k-mesh, spin-polarised): 53 s on 4 vCPUs (AMD EPYC)."]}}